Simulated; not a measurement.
{"formula": "CsKPaF6", "space_group": "P-31c", "property": "relaxed structure and formation energy", "method": {"name": "r²SCAN", "program": "dft", "known_error": "On compounds of Pa to Cm in our tests, with or without rVV10, it missed over 50 measured formation enthalpies by 0.07 to 0.08 eV per atom and 147 volumes by 2.2% on average. Its competing phases and elements may have used any of our builds. Put on one zero, their energies agreed within 0.13 meV per atom in nine of ten, but about one magnetic run in fifty ended in another state."}, "notes": ["A learned potential took the relaxation's first steps, and DFT finished it. No distortion of lower symmetry was looked for, except any that an order of spins or orbitals brings, so the crystal may be unstable against one.", "The values with spin–orbit coupling rest on a further run, with no atom moved and the spins started along c. All the others leave it out. With Pa to Cm we haven't tested the coupling's effect on the formation energy against measurement, and it can differ much between functionals and between programs.", "The hull is built from a list of measured and predicted phases of these elements, in the same method. Most of those were relaxed by a learned potential and then loosely by DFT, which in a few left the potential's cell as it was.", "In our tests the cohesive energies of Th to Cm missed by up to 1 eV per atom.", "The formation energy is relative to bcc Cs, bcc K, tetragonal Pa and F₂ molecules.", "Our list of phases has no other structure of this formula, so none was compared.", "Few compounds of Pa have been made, so a missing competing phase is likelier than usual.", "A partly filled 5f shell has several states in r²SCAN, and a calculation can end in one that is up to 0.1 eV per atom above the lowest, with another gap and another ranking of the magnetic orders.", "The moments on protactinium are the spins alone, without the orbital moment, which opposes the spin and is usually as large or larger. The real moments on protactinium, and their order, may be quite different, or they may vanish.", "Protactinium has no stable isotope, so this crystal is radioactive.", "With spin–orbit coupling a gap in r²SCAN is usually too narrow, so it needn't be nearer the real one than the gap without.", "r²SCAN can choose the wrong magnetic order, or give one to a crystal that really has none."], "caution": "Some of these results are doubtful; see the notes after them.", "values": {"formation_energy_eV_per_atom": -3.651, "energy_above_hull_meV_per_atom": 57, "cohesive_energy_eV_per_atom": 5.12, "band_gap_eV": 1.6, "gap_is_direct": true, "least_direct_gap_eV": 1.6, "density_g_per_cm3": 3.82, "volume_Å3_per_atom": 24.98, "magnetic_order": "ferromagnetic", "kind_of_order_is_decided_in_this_method": false, "net_moment_μB_per_formula_unit": 1.0, "formation_energy_with_spin_orbit_eV_per_atom": -3.651, "band_gap_with_spin_orbit_eV": 1.43, "dimensions_of_bonding": 3, "is_polar": false, "nearest_neighbours_Å": {"Pa–F": 2.2, "K–F": 2.66, "Cs–F": 3.04}, "neighbours": {"Cs": "6 F at 3.04 Å [CsF₆ octahedron]", "K": "6 F at 2.66 Å", "Pa": "6 F at 2.20 Å [PaF₆ octahedron, angles 83 to 94°]", "F": "1 Pa at 2.20 Å, 1 K at 2.66 Å and 1 Cs at 3.04 Å"}, "shortest_distances_of_other_pairs_Å": {"K–Pa": 3.87}, "lowest_mixture_of_other_formulas": [{"formula": "Cs2PaF6", "space_group": "P-3m1", "share_of_atoms": 0.5, "formation_energy_eV_per_atom": -3.689, "structure_is_from": "OQMD"}, {"formula": "K2PaF6", "space_group": "Immm", "share_of_atoms": 0.5, "formation_energy_eV_per_atom": -3.727, "structure_is_by_analogy": true}], "energy_above_that_mixture_meV_per_atom": 57}, "structure": {"cell": {"a": 6.698, "c": 11.57}, "sites": [["Cs", "2b", 0, 0, 0], ["K", "2c", "1/3", "2/3", 0.25], ["Pa", "2d", "2/3", "1/3", 0.25], ["F", "12i", 0.05, 0.3976, 0.6472]], "relaxed_in": "r²SCAN", "before_relaxation": {"source": "a calculated one from the Alexandria database", "space_group": "P-31c", "cell": {"a": 6.851, "c": 10.959}, "sites": [["Cs", "2b", 0, 0, 0], ["K", "2c", "1/3", "2/3", 0.25], ["Pa", "2d", "2/3", "1/3", 0.25], ["F", "12i", 0.0537, 0.4008, 0.6424]]}}, "notes_on_the_results": {"notes": ["The lowest orders that were compared lie within 1 meV per magnetic atom of each other, so in this method the crystal would order only below about 10 K, if at all, unless other pairs of spins couple more strongly.", "The magnetic order is undecided, since the lowest states are too close to rank with confidence.", "The band gap is direct, at Γ. Both edges of the gap belong to the majority spin. r²SCAN puts the filled 5f levels of protactinium too high and the empty ones too low, so the real gap may be much wider than r²SCAN's, as it was by 1.5 to 2 eV in our tests of three dioxides."]}, "run_times": {"relaxation_and_ground_state": ["The learned potential PET-MAD, first guess at the structure, which DFT may not use (18 atoms): 16 s on 4 vCPUs (AMD EPYC).", "r²SCAN single point, 4 runs (18 atoms, 32 k-points): from 12 s (light settings) to 27 s (spin-polarised) on 4 vCPUs (Intel Xeon), summing to 78 s.", "r²SCAN single point, 6 runs (spin-polarised): from 10 s (36 atoms, 16 k-points, light settings) to 38 s (18 atoms, 144 k-points) on 16 vCPUs (Intel Xeon), summing to 2.5 min.", "r²SCAN relaxation (18 atoms, 32 k-points, spin-polarised, 6 steps): 25 s on 16 vCPUs (Intel Xeon).", "r²SCAN single point with band energies, 2 runs (18 atoms, 144 k-points, spin-polarised): 26 s (bands at 3 k-points) and 33 s (bands at 24 k-points) on 16 vCPUs (Intel Xeon).", "r²SCAN single point with band energies (18 atoms, 18 k-points, bands at 8 k-points, spin-polarised): 28 s on 4 vCPUs (Intel Xeon).", "r²SCAN+SOC single point with band energies, 2 runs (18 atoms, 18 k-points): 22 s (bands at 8 k-points) and 23 s (with a search for the band edges over many further k-points) on 16 vCPUs (Intel Xeon).", "Together these used 82 vCPU-minutes."]}}